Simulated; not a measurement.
{"formula": "CdGa4P4S", "space_group": "R3m", "property": "point defect", "of": {"defect": "interstitial H"}, "method": {"name": "r²SCAN supercell at one k-point, searched from several starting structures in PBEsol, corrected for its size, and set against HSE06's band edges", "program": "VASP 6.6.1, with our DFT code for the band edges and the permittivity, and pydefect 0.10.1 for the correction", "known_error": "Hydrogen's levels were 0.07 eV from measured ones on average in eight semiconductors; formation energies were 0.5 eV off for Schottky and Frenkel pairs, nearly all in halides, and a like calculation of neutral oxygen vacancies was 0.8 eV off."}, "notes": ["Charges from +1 to −1 were calculated, in a supercell of 70 atoms whose images lie 10.3 Å apart. There, at one mean-value k-point, away from Γ, VASP relaxed twelve defect structures with PBEsol, and then, with r²SCAN, the best at each charge that the defect held. A relaxation stops, often at its first step in the second functional, once it is predicted to gain under 4 meV more in the first or 8 meV in the second, and that gain is counted. One that runs out of steps may have up to 50 meV left. The size correction (after Kumagai and Oba) uses a static permittivity of 11.1 to 11.2 by axis.", "H₂ is taken as no richer than at 1000 K and 1 bar, and all else is at 0 K. Steam and hydrogen's other gaseous compounds are counted only as solids at 0 K, so in a crystal that hydrogen reduces easily the true formation energy is higher.", "Only its likeliest places were calculated, so a lower one may have been missed. Only the nearest neighbours are listed, so longer bonds may be left out.", "The remaining notes are on the crystal's structure and ground state.", "The gap in r²SCAN is typically 20 to 30% too narrow, by our tests."], "structure": {"cell": {"a": 3.885, "c": 48.454}, "sites": [["Cd", "3a", 0, 0, 0], ["Ga", "3a", 0, 0, 0.1969], ["Ga", "3a", 0, 0, 0.4007], ["Ga", "3a", 0, 0, 0.5947], ["Ga", "3a", 0, 0, 0.7988], ["P", "3a", 0, 0, 0.0516], ["P", "3a", 0, 0, 0.2459], ["P", "3a", 0, 0, 0.4497], ["P", "3a", 0, 0, 0.8478], ["S", "3a", 0, 0, 0.6421]], "relaxed_in": "r²SCAN", "starting_structure": "a calculated one, made by putting other elements into a structure from the Materials Project or the Crystallography Open Database and relaxing it with the learned potential PET-OMat"}, "values": {"host_band_gap_eV": 2.36, "stable_charges": [1, -1], "transition_levels": [{"charges": "+1/-1", "above_valence_band_eV": 1.3, "below_conduction_band_eV": 1.06}], "formation_energy_with_fermi_level_at_valence_band_top_eV": {"+1": 0.81, "-1": 3.42}, "formation_energy_with_fermi_level_in_mid_gap_eV": 1.99, "growth_for_these_energies": {"favours_the_defect": "most", "chemical_potentials_from_elements_at_0_K_eV": {"H": -0.71}, "in_equilibrium_with": ["H₂ gas at 1000 K and 1 bar"]}}, "ground_state": {"method": "r²SCAN", "program": "our DFT code", "energy_above_hull_meV_per_atom": 21, "magnetic_order": "none"}, "notes_on_the_results": {"notes": ["Aligned by the mean electrostatic potential, HSE06's valence-band top lies 0.25 eV below r²SCAN's, and its conduction-band bottom 0.20 eV above r²SCAN's, whose gap is 1.91 eV with the supercell's settings. Unless it is said below, a deep level stays put while those edges move, so its depth changes by that edge's shift.", "The level (+1/−1) takes more than one electron at once (negative U), and there the charge 0 lies 0.39 eV higher with its electron self-trapped (and its self-interaction taken out).", "At a charge of +1, it has 1 P at 1.40 Å. At a charge of −1, it has 1 Ga at 1.66 Å.", "The following capture's numbers are only for information, and aren't settled, since one of its two states is never stable. At a charge of 0 the defect can capture a hole from the valence-band top, which frees 1.69 eV. The atoms then move, by 2.6 amu^½ Å in mass-weighted distance, and give 0.46 eV to phonons, so the emission peaks at 1.23 eV. Of that relaxation, 0.06 eV is the correction for the cell's size, mostly for the ions' polarisation beyond it. The motion and its forces are only those within the cell. By the forces that set off that motion, the phonons' mean energy is 150 meV, and so the Huang–Rhys factor is 3.1. That makes the band 0.62 eV wide at half its height in the cold, and 0.62 eV at 300 K. The two states' parabolas cross 0.81 eV up, which is the classical barrier to capture without light. Any error in HSE06's gap passes into these energies. This capture is at the level (+1/0), 1.69 eV above the valence-band top and 0.67 eV below the conduction-band bottom. That isn't among the levels above, since the state at a charge of 0 misses being stable by 0.39 eV where it comes nearest. In that state the electron traps itself. 29% of its orbital is on one Ga, with 28% on one P nearby. The Ga's 3 bonds to P, of 2.30 Å, lengthen by 0.03 Å. The Ga moves 0.25 Å relative to those neighbours. Another bond of 1.40 Å, between one H and one P, lengthens by 0.19 Å.", "With the Fermi level at the valence-band top, the formation energy is 2.51 eV at a charge of 0. By these runs that charge is never stable."]}, "run_times": {"this_property": ["Our DFT code, r²SCAN single point (10 atoms, 49 k-points): 6 s on 4 vCPUs (Intel Xeon Platinum 8375C).", "Our DFT code, HSE06 single point with band energies (10 atoms, 49 k-points, bands at 1 k-point): 39 s on 16 vCPUs (AMD EPYC).", "Our DFT code, r²SCAN single point with band energies (10 atoms, 121 k-points, bands at 4 k-points): 23 s on 4 vCPUs (Intel Xeon Platinum 8259CL).", "Our DFT code, r²SCAN DFPT Γ-point phonons, permittivity and Born charges with their ground state (10 atoms, 100 k-points, 675-point k-mesh for the density and further k-points of its own for the field's response): 76 s on 16 vCPUs (Intel Xeon).", "pydefect, finite-size charge corrections, 16 runs: 3 to 4 s each on 4 vCPUs (AMD EPYC), summing to 49 s.", "Its runs, timed or not, include those on the perfect crystal, and any on an element, but not those behind its hull of competing phases."]}}